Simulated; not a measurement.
{"series": "Exchange of hydroxide, oxide or water for C₃H₄O₄, to give Ge(IV) with n × malonate, at a net charge of −2", "what_changes": "the number of ligands, n", "about": "These values are gathered from the members' own records, and the series may have further members that aren't given here. A pair of members is compared in the methods that have both. The methods disagree on it if two put it in opposite orders, each by more than any stated margin, and it's otherwise too close to tell if one is within that margin. Signs are counted likewise. A percentage is null where the mean size is within the margin. Agreement between methods doesn't show that they're right.", "quantities": [{"quantity": "log₁₀ K of exchange, with 12 outer waters", "methods_and_checks": ["Single points in def2-TZVPD and SMD water, with any CCSD(T) in a local approximation (DLPNO) and near its basis limit, on B3LYP-D4's structures and vibrations of the lowest forms that a learned potential proposed, at 25 °C. Any CCSD(T) has ωB97M-V's outer waters. All methods share their arrangements, which scatter by about 6 kJ/mol a solute, so small differences between members may be chance. We found too few measured constants of this sort to check it. As a rough guide, this is the check of our binding constants. Against 553 binding constants that were measured, or follow from measured constants, ωB97M-V's values with 12 outer waters were 2.5 powers of ten off on average (50% of their mean size), with a mean error of +1.8."], "members": [{"member": "n = 1", "note": "[Ge(OH)₆]²⁻ + C₃H₄O₄ ⇌ [Ge(C₃H₂O₄)(OH)₄]²⁻ + 2 H₂O. Its record lists a doubt.", "ωB97M-V": 11.7, "PBE0-D3(BJ)": 11.6, "r²SCAN-D4": 8.6, "CCSD(T)": 15.2}, {"member": "n = 2", "note": "[Ge(C₃H₂O₄)(OH)₄]²⁻ + C₃H₄O₄ ⇌ [Ge(C₃H₂O₄)₂(OH)₂]²⁻ + 2 H₂O. Its record lists a doubt.", "ωB97M-V": 8.4, "PBE0-D3(BJ)": 8.5, "r²SCAN-D4": 8.7}], "agreement": {"margin": 0.5, "all methods": {"on_each_member's_sign": {"agree": 2, "disagree": 0}, "on_each_pair's_order": {"agree": 0, "disagree": 0, "too_close_to_tell": 1}}, "PBE0-D3(BJ) against ωB97M-V": {"on_each_member's_sign": {"agree": 2, "disagree": 0}, "on_each_pair's_order": {"agree": 1, "disagree": 0}, "mean_difference": 0.0, "mean_absolute_difference_as_percent_of_the_mean_size": 1.0, "mean_absolute_difference_in_changes_between_members_as_percent_of_their_mean_size": 6.1}, "r²SCAN-D4 against ωB97M-V": {"on_each_member's_sign": {"agree": 2, "disagree": 0}, "on_each_pair's_order": {"agree": 0, "disagree": 0, "too_close_to_tell": 1}, "mean_difference": -1.4, "mean_absolute_difference_as_percent_of_the_mean_size": 16.9, "mean_absolute_difference_in_changes_between_members_as_percent_of_their_mean_size": 103.0}}}, {"quantity": "log₁₀ K of exchange, with no outer waters", "methods_and_checks": ["Single points in def2-TZVPD and SMD water, with any CCSD(T) in a local approximation (DLPNO) and near its basis limit, on B3LYP-D4's structures and vibrations of the lowest forms that a learned potential proposed, at 25 °C. Each species' form was chosen by ωB97M-V, allowing for outer waters, and so needn't be its lowest without them, or in another method. We found too few measured constants of this sort to check it. As a rough guide, this is the check of our binding constants. Against 553 binding constants that were measured, or follow from measured constants, ωB97M-V's values with no outer waters were 9.3 powers of ten off on average (185% of their mean size), with a mean error of +9.3."], "members": [{"member": "n = 1", "note": "[Ge(OH)₆]²⁻ + C₃H₄O₄ ⇌ [Ge(C₃H₂O₄)(OH)₄]²⁻ + 2 H₂O. Its record lists a doubt.", "ωB97M-V": 20.2, "PBE0-D3(BJ)": 22.2, "r²SCAN-D4": 20.6, "LC-ωPBE-D3(BJ)": 21.6, "CCSD(T)": 23.6}, {"member": "n = 2", "note": "[Ge(C₃H₂O₄)(OH)₄]²⁻ + C₃H₄O₄ ⇌ [Ge(C₃H₂O₄)₂(OH)₂]²⁻ + 2 H₂O. Its record lists a doubt.", "ωB97M-V": 9.8, "PBE0-D3(BJ)": 9.2, "r²SCAN-D4": 9.7, "LC-ωPBE-D3(BJ)": 10.4}], "agreement": {"margin": 0.5, "all methods": {"on_each_member's_sign": {"agree": 2, "disagree": 0}, "on_each_pair's_order": {"agree": 1, "disagree": 0}}, "PBE0-D3(BJ) against ωB97M-V": {"on_each_member's_sign": {"agree": 2, "disagree": 0}, "on_each_pair's_order": {"agree": 1, "disagree": 0}, "mean_difference": 0.7, "mean_absolute_difference_as_percent_of_the_mean_size": 8.7, "mean_absolute_difference_in_changes_between_members_as_percent_of_their_mean_size": 25.0}, "r²SCAN-D4 against ωB97M-V": {"on_each_member's_sign": {"agree": 2, "disagree": 0}, "on_each_pair's_order": {"agree": 1, "disagree": 0}, "mean_difference": 0.15, "mean_absolute_difference_as_percent_of_the_mean_size": 1.7, "mean_absolute_difference_in_changes_between_members_as_percent_of_their_mean_size": 4.8}, "LC-ωPBE-D3(BJ) against ωB97M-V": {"on_each_member's_sign": {"agree": 2, "disagree": 0}, "on_each_pair's_order": {"agree": 1, "disagree": 0}, "mean_difference": 1.0, "mean_absolute_difference_as_percent_of_the_mean_size": 6.7, "mean_absolute_difference_in_changes_between_members_as_percent_of_their_mean_size": 7.7}}}, {"quantity": "the product's shortest bond from the centre to that ligand, in Å", "methods_and_checks": ["B3LYP-D4 in C-PCM water, with no outer waters. Each species' form was chosen by ωB97M-V, allowing for outer waters, and so needn't be its lowest without them, or in another method."], "members": [{"member": "n = 1", "note": "In [Ge(C₃H₂O₄)(OH)₄]²⁻.", "B3LYP-D4": 2.149}, {"member": "n = 2", "note": "In [Ge(C₃H₂O₄)₂(OH)₂]²⁻.", "B3LYP-D4": 1.941}]}]}